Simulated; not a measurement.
{"formula": "AgBr", "space_group": "Fm-3m", "property": "infrared spectrum", "method": {"name": "r²SCAN, from the harmonic vibrations at Γ and the Born charges", "program": "dft", "known_error": "In our tests of r²SCAN on 200 measured infrared and Raman lines of 41 crystals, half of the frequencies were within 1.6% and nine in ten within 7%, soft ones worst, but no intensity was compared with a measurement."}, "notes": ["By symmetry, the optical modes are T1u, seen in infrared spectra alone.", "The lines are at their harmonic, transverse frequencies. Stability away from Γ wasn't calculated. Intensities are areas, averaged over directions and for a mole of the formula as it's written. A relative one has the largest as 100. Only the main shares of the kinetic energy are given.", "The remaining notes are on the crystal's structure and ground state.", "r²SCAN puts Cu's and Ag's filled d levels too high, so such a compound's gap is typically 1 to 2 eV too narrow, and can close."], "values": {"infrared_active_lines": 1, "strongest_line_cm-1": 82, "its_intensity_km_per_mol": 141, "total_intensity_km_per_mol": 141, "highest_polar_longitudinal_frequency_cm-1": 127, "lines": [{"frequency_cm-1": 82, "symmetry": "T1u", "relative_intensity": 100, "raman_active": false, "kinetic_energy": "Br 57%, Ag 43%"}]}, "measured": ["The measured highest zone-centre phonon that isn't an LO mode is 85 cm⁻¹, at 25 K, from reflection spectra, on a bulk crystal (Strimer and co-authors).", "A measured frequency includes anharmonicity, which a harmonic one leaves out, and a mode that the measurement doesn't see can lie higher.", "Measured: zone-centre LO phonon 138 cm⁻¹ (NaCl type).", "Measured: zone-centre LO phonon 132 cm⁻¹."], "structure": {"cell": {"a": 5.786}, "sites": [["Ag", "4a", 0, 0, 0], ["Br", "4b", 0.5, 0.5, 0.5]], "relaxed_in": "r²SCAN", "starting_structure": "a measured one from the Crystallography Open Database"}, "ground_state": {"method": "r²SCAN", "program": "dft", "energy_above_hull_meV_per_atom": 0, "magnetic_order": "none"}, "notes_on_the_results": {"notes": ["The Born charges, as means over directions and each element's atoms, are 1.49 for Ag and −1.49 for Br. A flat surface's strongest phonon polariton, at which the permittivity is −1, lies at 121 cm⁻¹."]}, "run_times": {"this_property": ["r²SCAN DFPT Γ-point phonons, permittivity and Born charges with their ground state (2 atoms, 6×6×6 k-mesh, further k-points of its own for the field's response): 5 s on 4 vCPUs (Intel Xeon 6975P-C)."]}}